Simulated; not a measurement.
{"formula": "Ca2CrNbO6", "space_group": "P2_1/c", "property": "lattice thermal conductivity", "of": {"temperature_K": 600}, "method": {"name": "the phonons' Boltzmann equation with three-phonon, four-phonon and isotope scattering but none by spins, and wave-like tunnelling between branches, on forces from r²SCAN+U", "program": "The DFT code, phono3py 4.13 and FourPhonon 1.3, with our own scripts for the force constants", "known_error": "In our test of r²SCAN near 300 K on 7 crystals with such strongly damped phonons, it was typically a factor of 1.4 from the measured value, and mostly too low. None of those was a metal or a magnet, or held hydrogen."}, "notes": ["The crystal is taken as perfectly ordered, and any mixing of its elements on one kind of site, as in a solid solution, would usually lower the conductivity, and greatly if their masses differ widely.", "The conductivity is a mean over directions, for the perfect lattice as it is at 0 K, whether or not that survives to this temperature.", "The force constants were fitted to the forces in 70 randomly displaced supercells, with Born charges found by perturbation theory with PBEsol+U, on the crystal as relaxed in that, with a U of 2.8 eV on Cr.", "The forces are those of the antiferromagnetic state that was calculated, at 0 K. Heat that the spins carry is left out, and so is their scattering of phonons. That scattering would lower the lattice's part, above all where the spins are disordered. In our test at 300 K, MnF₂, MnO and MnTe, and NiO and Fe₂O₃ with a U, came out at 0.7 to 1.4 times their measured conductivities, but Cr₂O₃ at 3.4 times.", "The strongest bonds set the cubic forces' share, which says little of a loosely held atom.", "The carriers' medians are weighted by the heat that each mode carries, and that of the free path needn't be the product of the other two. These medians follow whichever modes still carry the heat, so more scattering can raise them.", "Branches are counted from the lowest at each wavevector.", "The phonons' mesh has 315 wavevectors, and a listed mode's share of the heat is that of all its equivalent wavevectors together. The modes nearest Γ also stand for the longer waves that the mesh misses, so their shares, and those of the lowest frequencies, depend on the mesh.", "Tunnelling between branches is in the conductivity, and is left out of the shares of the heat and of the medians.", "The grains' walls are taken to scatter every phonon. The values by axis within one grain have the bulk crystal's tunnelling.", "An element's sites are numbered in the order in which the structure lists them.", "The heat capacity and the diffusivity too are the vibrations' alone.", "Wavevectors q are in the reciprocal axes of the conventional cell.", "The remaining notes are on the crystal's structure and ground state.", "In our tests on oxides, the gap in r²SCAN with a U missed measured ones by 0.5 eV on average, and was about as often too wide as too narrow.", "r²SCAN+U can choose the wrong magnetic order, or give one to a crystal that really has none."], "caution": "Some of these results are doubtful; see the notes after them.", "values": {"conductivity_W_per_m_K": 3.8, "conductivity_by_axis_W_per_m_K": {"a": 3.8, "b": 3.5, "c": 3.9}, "principal_conductivities_W_per_m_K": [3.5, 3.7, 4.1], "isotopically_pure_conductivity_W_per_m_K": 3.8, "conductivity_in_100_nm_grains_W_per_m_K": 3.2, "conductivity_by_axis_within_one_100_nm_grain_W_per_m_K": {"a": 3.2, "b": 3.0, "c": 3.2}, "frequency_below_which_heat_is_carried_in_100_nm_grains_cm-1": {"50%": 96, "90%": 309}, "percent_of_heat_by_the_lowest_three_branches_in_100_nm_grains": 67, "lattice_thermal_diffusivity_mm2_per_s": 1.1, "isochoric_heat_capacity_MJ_per_m3_K": 3.36, "heat_carriers": {"median_free_path_nm": 21, "median_speed_km_per_s": 3.9, "median_lifetime_ps": 4.0, "percent_of_heat_capacity_that_carries_half_the_heat": 0.43}, "frequency_below_which_heat_is_carried_cm-1": {"50%": 83, "90%": 278}, "percent_of_heat_by_frequency_cm-1": {"0 to 50": 18, "50 to 100": 47, "100 to 150": 14, "150 to 200": 5, "200 to 250": 4, "250 to 300": 3, "300 to 350": 2, "350 to 400": 2, "over 400": 4}, "percent_of_heat_by_branch": {"1": 26, "2": 22, "3": 26, "4": 2, "5": 3, "6": 1, "7 to 60": 21}, "modes_that_carry_the_most_heat": [{"branch": 3, "at": "q = (1/9, 0, 0)", "equivalent_wavevectors": 2, "frequency_cm-1": 67, "speed_km_per_s": 7.8, "lifetime_ps": 9.7, "percent_of_heat": 4.0}, {"branch": 3, "at": "q = (1/9, 0, −1/5)", "equivalent_wavevectors": 2, "frequency_cm-1": 63, "speed_km_per_s": 7.8, "lifetime_ps": 8.8, "percent_of_heat": 3.4}, {"branch": 3, "at": "q = (0, 1/7, 1/5)", "equivalent_wavevectors": 4, "frequency_cm-1": 100, "speed_km_per_s": 7.8, "lifetime_ps": 4.5, "percent_of_heat": 3.3}, {"branch": 3, "at": "q = (0, 1/7, 0)", "equivalent_wavevectors": 2, "frequency_cm-1": 69, "speed_km_per_s": 7.6, "lifetime_ps": 7.1, "percent_of_heat": 3.2}, {"branch": 3, "at": "q = (1/9, 1/7, 0)", "equivalent_wavevectors": 4, "frequency_cm-1": 98, "speed_km_per_s": 7.4, "lifetime_ps": 4.1, "percent_of_heat": 2.8}, {"branch": 3, "at": "q = (0, 0, 1/5)", "equivalent_wavevectors": 2, "frequency_cm-1": 74, "speed_km_per_s": 8.2, "lifetime_ps": 5.9, "percent_of_heat": 2.7}, {"branch": 3, "at": "q = (1/9, 1/7, −1/5)", "equivalent_wavevectors": 4, "frequency_cm-1": 96, "speed_km_per_s": 7.5, "lifetime_ps": 3.8, "percent_of_heat": 2.6}, {"branch": 1, "at": "q = (0, 0, 1/5)", "equivalent_wavevectors": 2, "frequency_cm-1": 39, "speed_km_per_s": 4.3, "lifetime_ps": 18, "percent_of_heat": 2.3}], "heat_capacity_weighted_anharmonic_linewidth_percent_of_frequency": 4.0, "cubic_forces_at_classical_thermal_displacements_percent_of_harmonic": 20, "four_phonon_percent_of_heat_carrying_phonons_scattering": 13, "tunnelling_percent_of_conductivity": 22}, "structure": {"cell": {"a": 5.403, "b": 5.518, "c": 9.39, "beta": 124.93}, "sites": [["Ca", "4e", 0.2382, 0.0462, 0.7486], ["Cr", "2a", 0, 0, 0], ["Nb", "2d", 0.5, 0, 0.5], ["O", "4e", 0.1634, 0.2069, 0.4573], ["O", "4e", 0.2494, 0.7084, 0.4551], ["O", "4e", 0.3339, 0.0234, 0.25]], "relaxed_in": "r²SCAN+U (U = 1 eV on Cr)", "starting_structure": "a calculated one from the Open Quantum Materials Database"}, "ground_state": {"method": "r²SCAN+U", "program": "dft", "energy_above_hull_meV_per_atom": 0, "magnetic_order": "antiferromagnetic"}, "notes_on_the_results": {"notes": ["The direction of the lowest principal value lies along b.", "The conductivity would be 14% higher without four-phonon scattering, and unchanged in the relaxation-time approximation.", "Our own correction for the longest sound waves, which phono3py's mesh samples poorly, gives 14% of the conductivity.", "Tunnelling isn't calculated again for the mean values without four-phonon scattering, with one isotope of each element and in grains, but is held at 0.85 W/(m K).", "By the fitted force constants, the lowest optical mode at Γ is 119 cm⁻¹, moving the atoms mostly along a, with 43% of its kinetic energy on Nb, 30% on Ca and 20% on O (11% on O1); and the lowest mode of the waves that double the cell, at q = (0, 0, 1/2), is 87 cm⁻¹, moving the atoms mostly along a, with 35% of its kinetic energy on Nb, 27% on O (11% on O1), 25% on Ca and 14% on Cr.", "At 600 K its phonons are strongly damped. Heat then also shifts their frequencies, which is left out, and can change the value by a third or more.", "A separate calculation of its harmonic spectrum, by frozen waves, found no imaginary mode at its own wavevectors."]}, "run_times": {"this_property": ["Drawing of randomly displaced supercells: 1 s on 4 vCPUs (AMD EPYC).", "r²SCAN+U single point, 74 runs (spin-polarised): from 16 s (80 atoms, 4 k-points) to 69 s (100 atoms, 6 k-points) on 16 vCPUs (AMD EPYC), summing to 36 min.", "PBEsol+U single point (20 atoms, 36 k-points, spin-polarised): 15 s on 4 vCPUs (AMD EPYC).", "PBEsol+U single point (20 atoms, 200 k-points, spin-polarised): 32 s on 16 vCPUs (AMD EPYC).", "PBEsol+U relaxation (20 atoms, 36 k-points, spin-polarised, 5 steps): 10 s on 16 vCPUs (AMD EPYC).", "PBEsol+U single point with band energies, 3 runs (20 atoms, 200 k-points, spin-polarised): from 16 s (bands at 15 k-points) to 32 s (bands at 153 k-points) on 16 vCPUs (AMD EPYC), summing to 77 s.", "PBEsol+U DFPT permittivity and Born charges with their ground state (20 atoms, 72 k-points, 288-point k-mesh for the field's response in a reduced basis, spin-polarised): 7.0 min on 16 vCPUs (AMD EPYC).", "phono3py and FourPhonon, phonon Boltzmann transport with three-phonon scattering and randomly sampled four-phonon processes, after a fit of force constants to given forces (20 atoms, 315 three-phonon q-points): 6.7 min on 16 vCPUs (AMD EPYC).", "Together these used 14 vCPU-hours."]}}